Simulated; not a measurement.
{"formula": "BaPtO3", "space_group": "P6_3mc", "property": "elastic stiffness", "method": {"name": "r²SCAN, from the stresses under strains of about 1% with the atoms relaxed, at 0 K", "program": "dft", "known_error": "In our tests of r²SCAN on semiconductors and insulators without moments, the bulk modulus was typically 6% from the measured one (167 crystals), and the shear modulus 4%, mostly too high (57)."}, "notes": ["The constants are the independent ones, in Voigt's notation, with x along a and y in the plane of a and b.", "The first three moduli are a polycrystal's, as Hill's means of Reuss's and Voigt's bounds, and they give the sound speeds and the Debye temperature. The hydrostatic bulk modulus is a single crystal's, in the limit of zero pressure. The minimum conductivity is Cahill's estimate of what vibrations alone would carry in the same solid fully disordered, at high temperature, and isn't the crystal's.", "An elastically stable crystal can still have unstable vibrations.", "The values leave out spin–orbit coupling.", "The remaining notes are on the crystal's structure and ground state.", "In our tests on compounds of Rh, Ir, Pd, Pt or Au with oxygen or a halogen, the gap in r²SCAN was typically 30 to 50% narrower than HSE06's, which may itself be too wide.", "With spin–orbit coupling a gap in r²SCAN is usually too narrow, so it needn't be nearer the real one than the gap without."], "caution": "Some of these results are doubtful; see the notes after them.", "structure": {"cell": {"a": 5.703, "c": 5.557}, "sites": [["Ba", "2b", "1/3", "2/3", 0], ["Pt", "2a", 0, 0, 0.1271], ["O", "6c", 0.1502, 0.8498, 0.3757]], "relaxed_in": "r²SCAN", "starting_structure": "a calculated one from the Alexandria database"}, "values": {"bulk_modulus_GPa": 71.0, "shear_modulus_GPa": 27.7, "young_modulus_GPa": 73.6, "poisson_ratio": 0.33, "elastically_stable": true, "elastic_constants_GPa": {"C11": 115, "C12": 41.0, "C13": 28.5, "C33": 237, "C44": 10.4}, "density_g_per_cm3": 8.07, "hydrostatic_bulk_modulus_GPa": 68.5, "bulk_modulus_bounds_GPa": [68.5, 73.6], "shear_modulus_bounds_GPa": [19.4, 36.1], "universal_anisotropy_index": 4.4, "bulk_over_shear_modulus": 2.56, "young_moduli_along_x_y_z_GPa": [98.8, 98.8, 226], "linear_compressibilities_along_x_y_z_per_TPa": [5.9, 5.9, 2.8], "longitudinal_sound_speed_km_per_s": 3.66, "transverse_sound_speed_km_per_s": 1.85, "mean_sound_speed_km_per_s": 2.08, "debye_temperature_K": 247, "minimum_lattice_thermal_conductivity_W_per_m_K": 0.65}, "ground_state": {"method": "r²SCAN", "program": "dft", "energy_above_hull_meV_per_atom": 23, "magnetic_order": "none"}, "notes_on_the_results": {"notes": ["The crystal is so anisotropic that its polycrystal's shear modulus, and what follows from that, is only a rough guide.", "The remaining notes are on the crystal's structure and ground state.", "The crystal lies 23 meV per atom above another structure of this formula, one built by analogy with a form of BaMnO₃, in space group P6_3cm."]}, "run_times": {"this_property": ["r²SCAN relaxation in a fixed cell for the elastic constants, 3 runs (10 atoms, 150 k-points): from 14 s (1 step) to 26 s (4 steps) on 4 vCPUs (AMD EPYC), summing to 63 s.", "r²SCAN relaxation in a fixed cell for the elastic constants, 2 runs (10 atoms, 150 k-points, 5 steps): 20 to 35 s each on 16 vCPUs.", "Together these used 19 vCPU-minutes."]}}